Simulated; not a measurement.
{"formula": "LaMgGa6", "space_group": "Pmm2", "property": "relaxed structure and formation energy", "method": {"name": "r²SCAN", "program": "dft", "known_error": "On alloys and other crystals with few anions or none in our tests, it missed measured formation enthalpies by 0.05 eV per atom and volumes by 1.5% on average. Its competing phases and elements may have used any of our builds. Put on one zero, their energies agreed within 0.13 meV per atom in nine of ten, but about one magnetic run in fifty ended in another state."}, "notes": ["The hull is built from a list of measured and predicted phases of these elements, in the same method. Most of those were relaxed by a learned potential and then loosely by DFT, which in a few left the potential's cell as it was.", "The states at the Fermi level are averaged over about 0.1 eV.", "A label such as Ga1 counts that element's sites, in the structure's order.", "The formation energy is relative to double hcp La, hcp Mg and α-Ga.", "Our list of phases has no other structure of this formula, so none was compared."], "caution": "Some of these results are doubtful; see the notes after them.", "values": {"formation_energy_eV_per_atom": -0.274, "energy_above_hull_meV_per_atom": 132, "cohesive_energy_eV_per_atom": 3.11, "band_gap_eV": 0.0, "states_at_fermi_level_per_eV_per_atom": 0.38, "unenhanced_sommerfeld_coefficient_mJ_per_K2_per_mol_of_atoms": 0.9, "density_g_per_cm3": 6.03, "volume_Å3_per_atom": 20.01, "magnetic_order": "none", "dimensions_of_bonding": 3, "is_polar": true, "nearest_neighbours_Å": {"Ga–Ga": 2.65, "Mg–Ga": 2.85, "La–Ga": 3.2}, "neighbours": {"La": "12 Ga at 3.20 to 3.35 Å", "Mg": "12 Ga at 2.85 to 3.40 Å [distorted anticuboctahedron]", "Ga1": "8 Ga (4 at 2.76, 2 at 2.90 and 2 at 3.23 Å), 2 Mg at 2.85 Å and 2 La at 3.28 Å [anticuboctahedron]", "Ga2": "6 Ga (2 at 2.70 and 4 at 2.92 Å), 2 La at 3.30 Å and 2 Mg at 3.40 Å", "Ga3": "7 Ga at 2.79 to 3.23 Å, 2 Mg at 2.91 Å and 2 La at 3.21 and 3.35 Å", "Ga4": "6 Ga at 2.65 to 2.79 Å, 2 Mg at 2.94 and 3.09 Å and 2 La at 3.20 Å"}, "lowest_mixture_of_other_formulas": [{"formula": "MgGa2", "space_group": "P6_3/mmc", "share_of_atoms": 0.375, "formation_energy_eV_per_atom": -0.149, "structure_is_from": "the Materials Project"}, {"formula": "LaGa3", "space_group": "C2/m", "share_of_atoms": 0.333, "formation_energy_eV_per_atom": -0.682, "structure_is_by_analogy": true}, {"formula": "LaGa6", "space_group": "C2/m", "share_of_atoms": 0.292, "formation_energy_eV_per_atom": -0.419, "structure_is_from": "our own calculations"}], "energy_above_that_mixture_meV_per_atom": 132}, "structure": {"cell": {"a": 4.512, "b": 6.545, "c": 5.421}, "sites": [["La", "1a", 0, 0, 0], ["Mg", "1d", 0.5, 0.5, 0.2724], ["Ga", "1b", 0, 0.5, 0.9497], ["Ga", "1c", 0.5, 0, 0.4433], ["Ga", "2g", 0, 0.2816, 0.4848], ["Ga", "2h", 0.5, 0.2979, 0.7871]], "relaxed_in": "r²SCAN", "before_relaxation": {"source": "a calculated one from the Alexandria database", "space_group": "Pmm2", "cell": {"a": 4.462, "b": 6.698, "c": 5.488}, "sites": [["La", "1a", 0, 0, 0], ["Mg", "1d", 0.5, 0.5, 0.2896], ["Ga", "1b", 0, 0.5, 0.9672], ["Ga", "1c", 0.5, 0, 0.4398], ["Ga", "2g", 0, 0.2745, 0.4853], ["Ga", "2h", 0.5, 0.2929, 0.7997]]}}, "notes_on_the_results": {"notes": ["DFT reaches this structure both by itself and after a learned potential has taken the relaxation's first steps. No distortion of lower symmetry was looked for, except any that an order of spins or orbitals brings, so the crystal may be unstable against one.", "In a separate calculation of its elastic constants at 0 K, a strain lowered the structure's energy, so it came out mechanically unstable. These values are for it undistorted.", "No moments survive from a start with parallel spins."]}, "run_times": {"relaxation_and_ground_state": ["The learned potential PET-MAD, first guess at the structure, which DFT may not use (8 atoms): 12 s on 4 vCPUs (AMD EPYC).", "r²SCAN single point, 5 runs (8 atoms): from 12 s (200 k-points, light settings) to 40 s (72 k-points, spin-polarised) on 4 vCPUs (Intel Xeon), summing to 2.5 min.", "r²SCAN relaxation, 3 runs (8 atoms): from 17 s (240 k-points, 10 steps) to 27 s (560 k-points, 7 steps) on 16 vCPUs, summing to 65 s.", "r²SCAN relaxation (8 atoms, 96 k-points, 6 steps): 45 s on 4 vCPUs (Intel Xeon).", "r²SCAN single point with band energies (8 atoms, 280 k-points, bands at 250 k-points): 27 s on 16 vCPUs (Intel Xeon).", "Together these used 38 vCPU-minutes."]}}